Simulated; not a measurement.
{"formula": "MnCu7Al4", "space_group": "P-1", "property": "magnetic ground state among collinear orders", "method": {"name": "r²SCAN", "program": "dft", "known_error": "On metals of V to Ni other than oxides and halides in our tests, it told rightly whether a magnet has a net moment or is an antiferromagnet in 82 of 96, made strong magnets' net moments 14% too large on average, and gave moments to 13 of 22 that have no magnetic order. Its competing phases and elements may have used any of our builds. Put on one zero, their energies agreed within 0.13 meV per atom in nine of ten, but about one magnetic run in fifty ended in another state."}, "notes": ["The moments are spins alone, and a site's is that within a sphere whose radius is about 0.4 of its atom's shortest bond.", "Plain r²SCAN's moments in the antiferromagnetic metals that we tested were about right where the measured ones are large, but 1 to 2 μB too high where those are about 2 μB or less. Plain r²SCAN also gives moments, small or large, to many metals that have no magnetic order."], "caution": "Some of these results are doubtful; see the notes after them.", "structure": {"cell": {"a": 5.136, "b": 5.962, "c": 5.585, "alpha": 74.11, "beta": 68.18, "gamma": 80.26}, "sites": [["Mn", "1a", 0, 0, 0], ["Cu", "1d", 0.5, 0, 0], ["Cu", "2i", 0.0976, 0.3469, 0.1601], ["Cu", "2i", 0.2502, 0.0099, 0.49], ["Cu", "2i", 0.3241, 0.3346, 0.6679], ["Al", "2i", 0.1715, 0.6782, 0.3465], ["Al", "2i", 0.4072, 0.6781, 0.8134]], "relaxed_in": "r²SCAN", "starting_structure": "a calculated one from the Alexandria database"}, "values": {"magnetic_order": "antiferromagnetic", "kind_of_order_is_decided_in_this_method": true, "net_moment_μB_per_formula_unit": 0.0, "site_moments_μB": {"Mn": [3.58, -3.58]}, "list_of_orders": [{"order": "the ground state's order (spins opposed in all of the Mn–Mn pairs at 5.14 Å, all at 5.55 Å and none at 5.98 Å)", "energy_meV_per_magnetic_atom": -68}, {"order": "spins opposed in all of the Mn–Mn pairs at 5.14 Å, none at 5.55 Å and all at 5.98 Å", "energy_meV_per_magnetic_atom": -48}, {"order": "spins opposed in all of the Mn–Mn pairs at 5.14 Å, none at 5.55 Å and none at 5.98 Å", "energy_meV_per_magnetic_atom": -34}, {"order": "spins opposed in all of the Mn–Mn pairs at 5.14 Å, all at 5.55 Å and all at 5.98 Å", "energy_meV_per_magnetic_atom": -29}, {"order": "parallel spins", "energy_meV_per_magnetic_atom": 0}]}, "ground_state": {"method": "r²SCAN", "program": "dft", "energy_above_hull_meV_per_atom": 67}, "notes_on_the_results": {"notes": ["By their coarse meshes of k-points, the list's energies can be several meV off.", "Spins are opposed in all of the Mn–Mn pairs at 5.14 Å and in all at 5.59 Å. The spins form alternating (101) layers, 4.3 Å apart.", "This is the lowest state found from eight collinear starts. The list's distances and energies, per Mn, are from rougher runs with fewer k-points, on the structure to which parallel spins first relaxed. With the two compared states relaxed and with the full k-points, this state lies 70 meV per Mn below parallel spins. The list leaves out further states, from −1.6 up."]}}